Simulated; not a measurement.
{"material": "amorphous Sc₀.₈Ti₀.₂O₁.₆ on GaN", "family": "amorphous insulators on GaN and silicon carbide", "design": {"channel": "GaN", "host": "Sc", "guest": "Ti", "share": 0.2, "nitrogen": 0}, "what": "one periodic stack of amorphous Sc₀.₈Ti₀.₂O₁.₆ and GaN(0001), with two interfaces", "formula": "Ga120Sc36Ti9H18N120O81", "method": "Quenched from the melt with the learned potential PET-MAD, and partly relaxed in r²SCAN with the channel's inner planes held. The barriers use this stack's line-up, HSE06 edges for the channel, and dielectric-dependent PBE0 edges for the vibrating glass. The channel is two mirrored halves, whose backs are capped with hydrogen and face each other across a gap.", "check_against_measurements": {"summary": "Barriers for holes were compared with 18 photoemission values from three groups, mostly of simple oxides on GaN. A change of insulator within one group's values was 0.63 eV off, against 1.03 eV for predicting no change, but among the metal oxides alone it was hardly better than predicting no change. Barriers for electrons failed the same check (1.6 eV off, no better than no change), and oxynitrides, the interface's own dipole and the other properties are unchecked.", "properties": {"barrier for holes": {"bar": "missed, with an error in a change of 0.63 eV, where 0.5 was allowed and predicting no change gives 1.03", "least_change_taken_as_resolved": "0.65 eV"}}, "failed": {"barrier for electrons": "an error in a change of 1.63 eV, against a bar of 0.50 and 1.60 for predicting no change"}}, "known_limit": "Against 12 measured cases on GaN and SiC, ten of this method's conduction edges were within about 0.8 eV, as often high as low. MgO's was about 3 eV too low, and that of an oxide of Al and Ti 1.5 eV too high. So a change in the barrier for electrons between insulators was no better than predicting none.", "caveats": ["By our own rule, a cell is partly crystallised if its cations' strongest Bragg peak is over half a perfect crystal's. Glassy ones have 0.15 to 0.4 of it, and some lie between.", "The hybrid's gaps of these glasses can miss those of real films by about 2 eV either way. Silica's is 9.9 eV against a measured 8.9 (Afanas'ev and Stesmans, 2000), and MgO's barriers on GaN are 2.3 eV for holes and 0.1 for electrons, against a measured 1.2 and 2.8 (Supardan and colleagues, 2019)."], "quench_ps": 13.8, "partly_crystallised": false, "strongest_bragg_peak_of_the_cations": 0.485, "barriers_ev": {"electrons": 1.103, "holes": 1.281}, "r2scan_gap_at_one_k_point_ev": 2.221, "largest_force_left_ev_angstrom": 0.076, "structure_from_learned_potential": {"lattice_angstrom": [[9.567, 5.524, 0.0], [-9.567, 5.524, 0.0], [0.0, 0.0, 46.487]], "sites_fractional": [["Ga", 0.0011, 0.5061, 0.6048], ["Ga", 0.1669, 0.8337, 0.6046], ["Ga", 0.9987, 0.0014, 0.6019], ["Ga", 0.1684, 0.3381, 0.6021], ["Ga", 0.3333, 0.6698, 0.604], ["Ga", 0.3362, 0.1699, 0.6041], ["Ga", 0.4997, 0.5041, 0.6042], ["Ga", 0.666, 0.8357, 0.6028], ["Ga", 0.4971, 0.9996, 0.6026], ["Ga", 0.6672, 0.3411, 0.6038], ["Ga", 0.8322, 0.6685, 0.6031], ["Ga", 0.8352, 0.1688, 0.6017], ["N", 0.1675, 0.6687, 0.5898], ["N", 0.3317, 0.0019, 0.5898], ["N", 0.1689, 0.169, 0.5895], ["N", 0.3358, 0.5055, 0.5893], ["N", 0.4995, 0.835, 0.5895], ["N", 0.5001, 0.3377, 0.5904], ["N", 0.6661, 0.669, 0.5895], ["N", 0.8315, 0.0004, 0.5884], ["N", 0.665, 0.1709, 0.5903], ["N", 0.8341, 0.5029, 0.5897], ["N", 0.0004, 0.8337, 0.5903], ["N", 0.0007, 0.3391, 0.59], ["Ga", 0.1668, 0.6668, 0.548], ["Ga", 0.3327, 0.0001, 0.5479], ["Ga", 0.1675, 0.1671, 0.5476], ["Ga", 0.3343, 0.5013, 0.5477], ["Ga", 0.4997, 0.8331, 0.5476], ["Ga", 0.4999, 0.334, 0.548], ["Ga", 0.6664, 0.6667, 0.5477], ["Ga", 0.8329, 0.9996, 0.547], ["Ga", 0.6661, 0.1674, 0.5479], ["Ga", 0.8337, 0.5002, 0.5478], ["Ga", 0.0004, 0.833, 0.5479], ["Ga", 0.0004, 0.3348, 0.5478], ["N", 0.0, 0.5, 0.5339], ["N", 0.1667, 0.8333, 0.5339], ["N", 0.0, 0.0, 0.5339], ["N", 0.1667, 0.3333, 0.5339], ["N", 0.3333, 0.6667, 0.5339], ["N", 0.3333, 0.1667, 0.5339], ["N", 0.5, 0.5, 0.5339], ["N", 0.6667, 0.8333, 0.5339], ["N", 0.5, 0.0, 0.5339], ["N", 0.6667, 0.3333, 0.5339], ["N", 0.8333, 0.6667, 0.5339], ["N", 0.8333, 0.1667, 0.5339], ["Ga", 0.0, 0.5, 0.4918], ["Ga", 0.1667, 0.8333, 0.4918], ["Ga", 0.0, 0.0, 0.4918], ["Ga", 0.1667, 0.3333, 0.4918], ["Ga", 0.3333, 0.6667, 0.4918], ["Ga", 0.3333, 0.1667, 0.4918], ["Ga", 0.5, 0.5, 0.4918], ["Ga", 0.6667, 0.8333, 0.4918], ["Ga", 0.5, 0.0, 0.4918], ["Ga", 0.6667, 0.3333, 0.4918], ["Ga", 0.8333, 0.6667, 0.4918], ["Ga", 0.8333, 0.1667, 0.4918], ["N", 0.1667, 0.6667, 0.4781], ["N", 0.3333, 1.0, 0.4781], ["N", 0.1667, 0.1667, 0.4781], ["N", 0.3333, 0.5, 0.4781], ["N", 0.5, 0.8333, 0.4781], ["N", 0.5, 0.3333, 0.4781], ["N", 0.6667, 0.6667, 0.4781], ["N", 0.8333, 1.0, 0.4781], ["N", 0.6667, 0.1667, 0.4781], ["N", 0.8333, 0.5, 0.4781], ["N", 0.0, 0.8333, 0.4781], ["N", 1.0, 0.3333, 0.4781], ["Ga", 0.1667, 0.6667, 0.436], ["Ga", 0.3333, 1.0, 0.436], ["Ga", 0.1667, 0.1667, 0.436], ["Ga", 0.3333, 0.5, 0.436], ["Ga", 0.5, 0.8333, 0.436], ["Ga", 0.5, 0.3333, 0.436], ["Ga", 0.6667, 0.6667, 0.436], ["Ga", 0.8333, 1.0, 0.436], ["Ga", 0.6667, 0.1667, 0.436], ["Ga", 0.8333, 0.5, 0.436], ["Ga", 0.0, 0.8333, 0.436], ["Ga", 1.0, 0.3333, 0.436], ["N", 0.0, 0.5, 0.4222], ["N", 0.1667, 0.8333, 0.4222], ["N", 0.0, 0.0, 0.4222], ["N", 0.1667, 0.3333, 0.4222], ["N", 0.3333, 0.6667, 0.4222], ["N", 0.3333, 0.1667, 0.4222], ["N", 0.5, 0.5, 0.4222], ["N", 0.6667, 0.8333, 0.4222], ["N", 0.5, 0.0, 0.4222], ["N", 0.6667, 0.3333, 0.4222], ["N", 0.8333, 0.6667, 0.4222], ["N", 0.8333, 0.1667, 0.4222], ["Ga", 0.0, 0.5, 0.3801], ["Ga", 0.1667, 0.8333, 0.3801], ["Ga", 0.0, 0.0, 0.3801], ["Ga", 0.1667, 0.3333, 0.3801], ["Ga", 0.3333, 0.6667, 0.3801], ["Ga", 0.3333, 0.1667, 0.3801], ["Ga", 0.5, 0.5, 0.3801], ["Ga", 0.6667, 0.8333, 0.3801], ["Ga", 0.5, 0.0, 0.3801], ["Ga", 0.6667, 0.3333, 0.3801], ["Ga", 0.8333, 0.6667, 0.3801], ["Ga", 0.8333, 0.1667, 0.3801], ["N", 0.1667, 0.6667, 0.3663], ["N", 0.3333, 1.0, 0.3663], ["N", 0.1667, 0.1667, 0.3663], ["N", 0.3333, 0.5, 0.3663], ["N", 0.5, 0.8333, 0.3663], ["N", 0.5, 0.3333, 0.3663], ["N", 0.6667, 0.6667, 0.3663], ["N", 0.8333, 1.0, 0.3663], ["N", 0.6667, 0.1667, 0.3663], ["N", 0.8333, 0.5, 0.3663], ["N", 0.0, 0.8333, 0.3663], ["N", 1.0, 0.3333, 0.3663], ["H", 0.3333, 1.0, 0.3444], ["H", 0.1667, 0.1667, 0.3444], ["H", 0.3333, 0.5, 0.3444], ["H", 0.5, 0.8333, 0.3444], ["H", 0.6667, 0.6667, 0.3444], ["H", 0.6667, 0.1667, 0.3444], ["H", 0.8333, 0.5, 0.3444], ["H", 0.0, 0.8333, 0.3444], ["H", 1.0, 0.3333, 0.3444], ["Ga", 0.0027, 0.4963, 0.9993], ["Ga", 0.1678, 0.8275, 0.0], ["Ga", 0.0024, 0.9977, 0.0003], ["Ga", 0.1672, 0.3281, 0.9994], ["Ga", 0.3346, 0.6628, 0.9995], ["Ga", 0.3342, 0.1624, 0.001], ["Ga", 0.5029, 0.4956, 0.0002], ["Ga", 0.6683, 0.8291, 0.9999], ["Ga", 0.4999, 0.9948, 0.9984], ["Ga", 0.6662, 0.3294, 0.0005], ["Ga", 0.834, 0.6623, 0.0005], ["Ga", 0.8346, 0.1652, 0.9999], ["N", 0.1675, 0.6613, 0.014], ["N", 0.3339, 0.9953, 0.0132], ["N", 0.1685, 0.1643, 0.0141], ["N", 0.3347, 0.495, 0.0131], ["N", 0.5004, 0.8282, 0.0136], ["N", 0.5004, 0.3296, 0.0144], ["N", 0.6675, 0.6626, 0.0139], ["N", 0.8352, 0.9979, 0.0135], ["N", 0.6666, 0.1634, 0.0135], ["N", 0.8358, 0.4961, 0.0135], ["N", 0.0008, 0.8295, 0.0139], ["N", 0.0022, 0.3306, 0.0134], ["Ga", 0.1668, 0.6658, 0.0557], ["Ga", 0.3337, 0.9992, 0.0555], ["Ga", 0.1669, 0.1667, 0.0559], ["Ga", 0.3335, 0.4994, 0.0554], ["Ga", 0.4999, 0.8327, 0.0554], ["Ga", 0.5002, 0.3332, 0.0561], ["Ga", 0.6668, 0.6663, 0.0559], ["Ga", 0.8337, 0.9998, 0.0556], ["Ga", 0.6665, 0.166, 0.0555], ["Ga", 0.834, 0.4995, 0.0556], ["Ga", 0.0003, 0.833, 0.0557], ["Ga", 0.0004, 0.3332, 0.0556], ["N", 0.0, 0.5, 0.0696], ["N", 0.1667, 0.8333, 0.0696], ["N", 0.0, 0.0, 0.0696], ["N", 0.1667, 0.3333, 0.0696], ["N", 0.3333, 0.6667, 0.0696], ["N", 0.3333, 0.1667, 0.0696], ["N", 0.5, 0.5, 0.0696], ["N", 0.6667, 0.8333, 0.0696], ["N", 0.5, 0.0, 0.0696], ["N", 0.6667, 0.3333, 0.0696], ["N", 0.8333, 0.6667, 0.0696], ["N", 0.8333, 0.1667, 0.0696], ["Ga", 0.0, 0.5, 0.1117], ["Ga", 0.1667, 0.8333, 0.1117], ["Ga", 0.0, 0.0, 0.1117], ["Ga", 0.1667, 0.3333, 0.1117], ["Ga", 0.3333, 0.6667, 0.1117], ["Ga", 0.3333, 0.1667, 0.1117], ["Ga", 0.5, 0.5, 0.1117], ["Ga", 0.6667, 0.8333, 0.1117], ["Ga", 0.5, 0.0, 0.1117], ["Ga", 0.6667, 0.3333, 0.1117], ["Ga", 0.8333, 0.6667, 0.1117], ["Ga", 0.8333, 0.1667, 0.1117], ["N", 0.1667, 0.6667, 0.1255], ["N", 0.3333, 1.0, 0.1255], ["N", 0.1667, 0.1667, 0.1255], ["N", 0.3333, 0.5, 0.1255], ["N", 0.5, 0.8333, 0.1255], ["N", 0.5, 0.3333, 0.1255], ["N", 0.6667, 0.6667, 0.1255], ["N", 0.8333, 1.0, 0.1255], ["N", 0.6667, 0.1667, 0.1255], ["N", 0.8333, 0.5, 0.1255], ["N", 0.0, 0.8333, 0.1255], ["N", 1.0, 0.3333, 0.1255], ["Ga", 0.1667, 0.6667, 0.1676], ["Ga", 0.3333, 1.0, 0.1676], ["Ga", 0.1667, 0.1667, 0.1676], ["Ga", 0.3333, 0.5, 0.1676], ["Ga", 0.5, 0.8333, 0.1676], ["Ga", 0.5, 0.3333, 0.1676], ["Ga", 0.6667, 0.6667, 0.1676], ["Ga", 0.8333, 1.0, 0.1676], ["Ga", 0.6667, 0.1667, 0.1676], ["Ga", 0.8333, 0.5, 0.1676], ["Ga", 0.0, 0.8333, 0.1676], ["Ga", 1.0, 0.3333, 0.1676], ["N", 0.0, 0.5, 0.1814], ["N", 0.1667, 0.8333, 0.1814], ["N", 0.0, 0.0, 0.1814], ["N", 0.1667, 0.3333, 0.1814], ["N", 0.3333, 0.6667, 0.1814], ["N", 0.3333, 0.1667, 0.1814], ["N", 0.5, 0.5, 0.1814], ["N", 0.6667, 0.8333, 0.1814], ["N", 0.5, 0.0, 0.1814], ["N", 0.6667, 0.3333, 0.1814], ["N", 0.8333, 0.6667, 0.1814], ["N", 0.8333, 0.1667, 0.1814], ["Ga", 0.0, 0.5, 0.2235], ["Ga", 0.1667, 0.8333, 0.2235], ["Ga", 0.0, 0.0, 0.2235], ["Ga", 0.1667, 0.3333, 0.2235], ["Ga", 0.3333, 0.6667, 0.2235], ["Ga", 0.3333, 0.1667, 0.2235], ["Ga", 0.5, 0.5, 0.2235], ["Ga", 0.6667, 0.8333, 0.2235], ["Ga", 0.5, 0.0, 0.2235], ["Ga", 0.6667, 0.3333, 0.2235], ["Ga", 0.8333, 0.6667, 0.2235], ["Ga", 0.8333, 0.1667, 0.2235], ["N", 0.1667, 0.6667, 0.2372], ["N", 0.3333, 1.0, 0.2372], ["N", 0.1667, 0.1667, 0.2372], ["N", 0.3333, 0.5, 0.2372], ["N", 0.5, 0.8333, 0.2372], ["N", 0.5, 0.3333, 0.2372], ["N", 0.6667, 0.6667, 0.2372], ["N", 0.8333, 1.0, 0.2372], ["N", 0.6667, 0.1667, 0.2372], ["N", 0.8333, 0.5, 0.2372], ["N", 0.0, 0.8333, 0.2372], ["N", 1.0, 0.3333, 0.2372], ["H", 0.3333, 1.0, 0.2592], ["H", 0.1667, 0.1667, 0.2592], ["H", 0.3333, 0.5, 0.2592], ["H", 0.5, 0.8333, 0.2592], ["H", 0.6667, 0.6667, 0.2592], ["H", 0.6667, 0.1667, 0.2592], ["H", 0.8333, 0.5, 0.2592], ["H", 0.0, 0.8333, 0.2592], ["H", 1.0, 0.3333, 0.2592], ["O", 0.8329, 0.6598, 0.9603], ["O", 0.3407, 0.0226, 0.8655], ["Sc", 0.8233, 0.4704, 0.936], ["O", 0.6621, 0.8299, 0.6434], ["Sc", 0.0135, 0.8682, 0.8278], ["O", 0.9977, 0.4822, 0.9584], ["O", 0.9707, 0.1609, 0.7974], ["Sc", 0.84, 0.0126, 0.6666], ["O", 0.7136, 0.0756, 0.7952], ["O", 0.4317, 0.5122, 0.7504], ["Ti", 0.4822, 0.6277, 0.8217], ["O", 0.3207, 0.8247, 0.6884], ["O", 0.4781, 0.3329, 0.8555], ["Sc", 0.8662, 0.6528, 0.8846], ["Ti", 0.812, 0.0079, 0.8229], ["Sc", 0.9888, 0.8598, 0.7083], ["O", 0.6567, 0.346, 0.9608], ["O", 0.1575, 0.9747, 0.9118], ["O", 0.8272, 0.5048, 0.8537], ["Sc", 0.654, 0.4188, 0.8293], ["O", 0.9936, 0.0185, 0.6408], ["Sc", 0.1701, 0.6535, 0.9359], ["O", 0.7054, 0.5228, 0.9112], ["O", 0.6333, 0.2194, 0.8493], ["O", 0.3471, 0.178, 0.9608], ["O", 0.8188, 0.8327, 0.6867], ["O", 0.8143, 0.3262, 0.6934], ["Sc", 0.8304, 0.9637, 0.7514], ["O", 0.8589, 0.3403, 0.9073], ["O", 0.85, 0.1675, 0.7383], ["O", 0.3362, 0.6734, 0.6442], ["O", 0.0455, 0.0305, 0.7408], ["O", 0.5095, 0.4915, 0.9594], ["O", 0.1909, 0.3471, 0.6409], ["Sc", 0.2522, 0.4586, 0.7746], ["O", 0.1714, 0.0491, 0.8162], ["O", 0.9997, 0.543, 0.644], ["O", 0.8363, 0.1662, 0.9599], ["O", 0.9984, 0.1472, 0.9118], ["O", 0.5097, 0.288, 0.7976], ["Sc", 0.1624, 0.1692, 0.6613], ["O", 0.8266, 0.7768, 0.7405], ["Sc", 0.2027, 0.4473, 0.8675], ["Sc", 0.5354, 0.8737, 0.786], ["O", 0.0126, 0.1659, 0.6891], ["O", 0.3503, 0.3236, 0.9176], ["O", 0.1624, 0.3152, 0.9588], ["Sc", 0.608, 0.6556, 0.7298], ["O", 0.5168, 0.673, 0.6901], ["Sc", 0.1667, 0.1515, 0.9334], ["O", 0.1765, 0.0265, 0.6919], ["Sc", 0.3247, 0.9983, 0.6699], ["O", 0.1408, 0.3505, 0.7371], ["Sc", 0.4977, 0.8366, 0.6706], ["Sc", 0.8885, 0.2678, 0.7785], ["O", 0.1777, 0.479, 0.9106], ["Sc", 0.6725, 0.9936, 0.9427], ["Ti", 0.2089, 0.8826, 0.8871], ["Sc", 0.6785, 0.1655, 0.7194], ["O", 0.847, 0.8087, 0.9075], ["O", 0.311, 0.6338, 0.9602], ["Sc", 0.0055, 0.8261, 0.9407], ["O", 0.6605, 0.5226, 0.7571], ["Sc", 0.8605, 0.9905, 0.8873], ["O", 0.1551, 0.5186, 0.6872], ["Sc", 0.6742, 0.6705, 0.9345], ["O", 0.3943, 0.6697, 0.7925], ["Sc", 0.8376, 0.5133, 0.67], ["Sc", 0.3199, 0.5036, 0.6677], ["Sc", 0.2167, 0.2213, 0.7255], ["Ti", 0.1541, 0.6778, 0.6716], ["Sc", 0.302, 0.2556, 0.8307], ["O", 0.3437, 0.4419, 0.8136], ["O", 0.3413, 0.1686, 0.6446], ["O", 0.3131, 0.3326, 0.688], ["Ti", 0.4875, 0.3111, 0.9389], ["O", 0.0102, 0.6861, 0.6919], ["O", 0.6636, 0.531, 0.6908], ["O", 0.6503, 0.2222, 0.7575], ["O", 0.0348, 0.9983, 0.9613], ["Ti", 0.4927, 0.1931, 0.8734], ["O", 0.7963, 0.359, 0.805], ["Sc", 0.8408, 0.3119, 0.8651], ["O", 0.8826, 0.9149, 0.8484], ["O", 0.4981, 0.6442, 0.9136], ["Ti", 0.5898, 0.1664, 0.7932], ["O", 0.2685, 0.2612, 0.771], ["O", 0.5141, 0.983, 0.96], ["O", 0.6821, 0.8303, 0.9601], ["O", 0.6239, 0.835, 0.7506], ["O", 0.0653, 0.4586, 0.7855], ["O", 0.0011, 0.6618, 0.9139], ["O", 0.5183, 0.1595, 0.6891], ["O", 0.2988, 0.7881, 0.901], ["Ti", 0.6704, 0.6713, 0.6648], ["O", 0.6614, 0.9382, 0.8998], ["Sc", 0.4948, 0.33, 0.6818], ["O", 0.6251, 0.8395, 0.8213], ["Sc", 0.3379, 0.4896, 0.9368], ["O", 0.8213, 0.1537, 0.6408], ["O", 0.53, 0.2168, 0.9109], ["O", 0.4485, 0.9945, 0.7894], ["O", 0.8009, 0.6504, 0.6428], ["O", 0.882, 0.9029, 0.7916], ["Sc", 0.992, 0.3068, 0.9334], ["Sc", 0.0069, 0.326, 0.7065], ["Sc", 0.0915, 0.0902, 0.7826], ["O", 0.4957, 0.9958, 0.6428], ["O", 0.3998, 0.6329, 0.8564], ["O", 0.1521, 0.7962, 0.9608], ["O", 0.8301, 0.1165, 0.8535], ["O", 0.6392, 0.5938, 0.8155], ["O", 0.1852, 0.8332, 0.644], ["O", 0.6674, 0.0166, 0.6885], ["Sc", 0.4722, 0.7717, 0.8902], ["O", 0.4386, 0.2831, 0.7281], ["O", 0.0632, 0.79, 0.8615], ["Ti", 0.4818, 0.3742, 0.7614], ["O", 0.9535, 0.692, 0.8026], ["Sc", 0.6679, 0.172, 0.659], ["Sc", 0.7928, 0.6861, 0.7823], ["Sc", 0.9803, 0.5257, 0.8162], ["O", 0.5049, 0.5203, 0.6445], ["O", 0.0357, 0.4409, 0.8493], ["O", 0.6734, 0.35, 0.6446], ["O", 0.19, 0.2732, 0.8591]]}, "structure_after_r2scan": {"lattice_angstrom": [[9.567, 5.524, 0.0], [-9.567, 5.524, 0.0], [0.0, 0.0, 46.487]], "sites_fractional": [["Ga", 0.0009, 0.5065, 0.6049], ["Ga", 0.1671, 0.834, 0.6048], ["Ga", 0.9987, 0.0017, 0.6021], ["Ga", 0.1683, 0.3381, 0.6022], ["Ga", 0.333, 0.6696, 0.604], ["Ga", 0.336, 0.1698, 0.6043], ["Ga", 0.4995, 0.5042, 0.6043], ["Ga", 0.666, 0.8356, 0.6029], ["Ga", 0.4969, 0.9997, 0.6028], ["Ga", 0.6673, 0.3413, 0.6039], ["Ga", 0.832, 0.6685, 0.6033], ["Ga", 0.8351, 0.169, 0.6019], ["N", 0.1674, 0.669, 0.5899], ["N", 0.3318, 0.002, 0.5899], ["N", 0.1689, 0.1692, 0.5896], ["N", 0.3358, 0.5055, 0.5895], ["N", 0.4995, 0.8351, 0.5897], ["N", 0.5, 0.3378, 0.5905], ["N", 0.6661, 0.6691, 0.5896], ["N", 0.8316, 0.0007, 0.5887], ["N", 0.665, 0.171, 0.5904], ["N", 0.834, 0.5033, 0.5898], ["N", 0.0003, 0.8339, 0.5905], ["N", 0.0006, 0.3393, 0.5902], ["Ga", 0.1668, 0.6669, 0.5481], ["Ga", 0.3327, 0.0001, 0.548], ["Ga", 0.1675, 0.1671, 0.5477], ["Ga", 0.3343, 0.5013, 0.5478], ["Ga", 0.4997, 0.8332, 0.5477], ["Ga", 0.4999, 0.334, 0.5481], ["Ga", 0.6664, 0.6668, 0.5478], ["Ga", 0.8328, 0.9997, 0.5472], ["Ga", 0.6661, 0.1674, 0.548], ["Ga", 0.8337, 0.5003, 0.5479], ["Ga", 0.0003, 0.833, 0.5481], ["Ga", 0.0004, 0.3349, 0.5479], ["N", 0.0, 0.5, 0.5339], ["N", 0.1667, 0.8333, 0.5339], ["N", 0.0, 0.0, 0.5339], ["N", 0.1667, 0.3333, 0.5339], ["N", 0.3333, 0.6667, 0.5339], ["N", 0.3333, 0.1667, 0.5339], ["N", 0.5, 0.5, 0.5339], ["N", 0.6667, 0.8333, 0.5339], ["N", 0.5, 0.0, 0.5339], ["N", 0.6667, 0.3333, 0.5339], ["N", 0.8333, 0.6667, 0.5339], ["N", 0.8333, 0.1667, 0.5339], ["Ga", 0.0, 0.5, 0.4918], ["Ga", 0.1667, 0.8333, 0.4918], ["Ga", 0.0, 0.0, 0.4918], ["Ga", 0.1667, 0.3333, 0.4918], ["Ga", 0.3333, 0.6667, 0.4918], ["Ga", 0.3333, 0.1667, 0.4918], ["Ga", 0.5, 0.5, 0.4918], ["Ga", 0.6667, 0.8333, 0.4918], ["Ga", 0.5, 0.0, 0.4918], ["Ga", 0.6667, 0.3333, 0.4918], ["Ga", 0.8333, 0.6667, 0.4918], ["Ga", 0.8333, 0.1667, 0.4918], ["N", 0.1667, 0.6667, 0.4781], ["N", 0.3333, 1.0, 0.4781], ["N", 0.1667, 0.1667, 0.4781], ["N", 0.3333, 0.5, 0.4781], ["N", 0.5, 0.8333, 0.4781], ["N", 0.5, 0.3333, 0.4781], ["N", 0.6667, 0.6667, 0.4781], ["N", 0.8333, 1.0, 0.4781], ["N", 0.6667, 0.1667, 0.4781], ["N", 0.8333, 0.5, 0.4781], ["N", 0.0, 0.8333, 0.4781], ["N", 1.0, 0.3333, 0.4781], ["Ga", 0.1667, 0.6667, 0.436], ["Ga", 0.3333, 1.0, 0.436], ["Ga", 0.1667, 0.1667, 0.436], ["Ga", 0.3333, 0.5, 0.436], ["Ga", 0.5, 0.8333, 0.436], ["Ga", 0.5, 0.3333, 0.436], ["Ga", 0.6667, 0.6667, 0.436], ["Ga", 0.8333, 1.0, 0.436], ["Ga", 0.6667, 0.1667, 0.436], ["Ga", 0.8333, 0.5, 0.436], ["Ga", 0.0, 0.8333, 0.436], ["Ga", 1.0, 0.3333, 0.436], ["N", 0.0, 0.5, 0.4222], ["N", 0.1667, 0.8333, 0.4222], ["N", 0.0, 0.0, 0.4222], ["N", 0.1667, 0.3333, 0.4222], ["N", 0.3333, 0.6667, 0.4222], ["N", 0.3333, 0.1667, 0.4222], ["N", 0.5, 0.5, 0.4222], ["N", 0.6667, 0.8333, 0.4222], ["N", 0.5, 0.0, 0.4222], ["N", 0.6667, 0.3333, 0.4222], ["N", 0.8333, 0.6667, 0.4222], ["N", 0.8333, 0.1667, 0.4222], ["Ga", 0.0, 0.5, 0.3801], ["Ga", 0.1667, 0.8333, 0.3801], ["Ga", 0.0, 0.0, 0.3801], ["Ga", 0.1667, 0.3333, 0.3801], ["Ga", 0.3333, 0.6667, 0.3801], ["Ga", 0.3333, 0.1667, 0.3801], ["Ga", 0.5, 0.5, 0.3801], ["Ga", 0.6667, 0.8333, 0.3801], ["Ga", 0.5, 0.0, 0.3801], ["Ga", 0.6667, 0.3333, 0.3801], ["Ga", 0.8333, 0.6667, 0.3801], ["Ga", 0.8333, 0.1667, 0.3801], ["N", 0.1667, 0.6667, 0.3663], ["N", 0.3333, 1.0, 0.3663], ["N", 0.1667, 0.1667, 0.3663], ["N", 0.3333, 0.5, 0.3663], ["N", 0.5, 0.8333, 0.3663], ["N", 0.5, 0.3333, 0.3663], ["N", 0.6667, 0.6667, 0.3663], ["N", 0.8333, 1.0, 0.3663], ["N", 0.6667, 0.1667, 0.3663], ["N", 0.8333, 0.5, 0.3663], ["N", 0.0, 0.8333, 0.3663], ["N", 1.0, 0.3333, 0.3663], ["H", 0.3333, 1.0, 0.3444], ["H", 0.1667, 0.1667, 0.3444], ["H", 0.3333, 0.5, 0.3444], ["H", 0.5, 0.8333, 0.3444], ["H", 0.6667, 0.6667, 0.3444], ["H", 0.6667, 0.1667, 0.3444], ["H", 0.8333, 0.5, 0.3444], ["H", 0.0, 0.8333, 0.3444], ["H", 1.0, 0.3333, 0.3444], ["Ga", 0.0017, 0.4968, 0.9992], ["Ga", 0.1668, 0.8277, 0.0], ["Ga", 0.0022, 0.9983, 0.0005], ["Ga", 0.1664, 0.3286, 0.9994], ["Ga", 0.3333, 0.6631, 0.9995], ["Ga", 0.3339, 0.1633, 0.0011], ["Ga", 0.5022, 0.4965, 0.0002], ["Ga", 0.6678, 0.8301, 0.0001], ["Ga", 0.4997, 0.9956, 0.9988], ["Ga", 0.6655, 0.3304, 0.0005], ["Ga", 0.8332, 0.6632, 0.0005], ["Ga", 0.8341, 0.166, 0.0002], ["N", 0.1667, 0.6617, 0.014], ["N", 0.3332, 0.9959, 0.0132], ["N", 0.1682, 0.1652, 0.0142], ["N", 0.3341, 0.4955, 0.0131], ["N", 0.4998, 0.8285, 0.0136], ["N", 0.5001, 0.3307, 0.0145], ["N", 0.6669, 0.6634, 0.0139], ["N", 0.8349, 0.9987, 0.0136], ["N", 0.6663, 0.1646, 0.0136], ["N", 0.8352, 0.497, 0.0134], ["N", 0.0003, 0.83, 0.014], ["N", 0.002, 0.3316, 0.0135], ["Ga", 0.1666, 0.6658, 0.0557], ["Ga", 0.3335, 0.9992, 0.0555], ["Ga", 0.1669, 0.1669, 0.0559], ["Ga", 0.3333, 0.4995, 0.0553], ["Ga", 0.4998, 0.8326, 0.0554], ["Ga", 0.5002, 0.3333, 0.0561], ["Ga", 0.6667, 0.6664, 0.0558], ["Ga", 0.8336, 0.9999, 0.0556], ["Ga", 0.6664, 0.1662, 0.0555], ["Ga", 0.834, 0.4997, 0.0556], ["Ga", 0.0002, 0.8329, 0.0558], ["Ga", 0.0004, 0.3334, 0.0555], ["N", 0.0, 0.5, 0.0696], ["N", 0.1667, 0.8333, 0.0696], ["N", 0.0, 0.0, 0.0696], ["N", 0.1667, 0.3333, 0.0696], ["N", 0.3333, 0.6667, 0.0696], ["N", 0.3333, 0.1667, 0.0696], ["N", 0.5, 0.5, 0.0696], ["N", 0.6667, 0.8333, 0.0696], ["N", 0.5, 0.0, 0.0696], ["N", 0.6667, 0.3333, 0.0696], ["N", 0.8333, 0.6667, 0.0696], ["N", 0.8333, 0.1667, 0.0696], ["Ga", 0.0, 0.5, 0.1117], ["Ga", 0.1667, 0.8333, 0.1117], ["Ga", 0.0, 0.0, 0.1117], ["Ga", 0.1667, 0.3333, 0.1117], ["Ga", 0.3333, 0.6667, 0.1117], ["Ga", 0.3333, 0.1667, 0.1117], ["Ga", 0.5, 0.5, 0.1117], ["Ga", 0.6667, 0.8333, 0.1117], ["Ga", 0.5, 0.0, 0.1117], ["Ga", 0.6667, 0.3333, 0.1117], ["Ga", 0.8333, 0.6667, 0.1117], ["Ga", 0.8333, 0.1667, 0.1117], ["N", 0.1667, 0.6667, 0.1255], ["N", 0.3333, 1.0, 0.1255], ["N", 0.1667, 0.1667, 0.1255], ["N", 0.3333, 0.5, 0.1255], ["N", 0.5, 0.8333, 0.1255], ["N", 0.5, 0.3333, 0.1255], ["N", 0.6667, 0.6667, 0.1255], ["N", 0.8333, 1.0, 0.1255], ["N", 0.6667, 0.1667, 0.1255], ["N", 0.8333, 0.5, 0.1255], ["N", 0.0, 0.8333, 0.1255], ["N", 1.0, 0.3333, 0.1255], ["Ga", 0.1667, 0.6667, 0.1676], ["Ga", 0.3333, 1.0, 0.1676], ["Ga", 0.1667, 0.1667, 0.1676], ["Ga", 0.3333, 0.5, 0.1676], ["Ga", 0.5, 0.8333, 0.1676], ["Ga", 0.5, 0.3333, 0.1676], ["Ga", 0.6667, 0.6667, 0.1676], ["Ga", 0.8333, 1.0, 0.1676], ["Ga", 0.6667, 0.1667, 0.1676], ["Ga", 0.8333, 0.5, 0.1676], ["Ga", 0.0, 0.8333, 0.1676], ["Ga", 1.0, 0.3333, 0.1676], ["N", 0.0, 0.5, 0.1814], ["N", 0.1667, 0.8333, 0.1814], ["N", 0.0, 0.0, 0.1814], ["N", 0.1667, 0.3333, 0.1814], ["N", 0.3333, 0.6667, 0.1814], ["N", 0.3333, 0.1667, 0.1814], ["N", 0.5, 0.5, 0.1814], ["N", 0.6667, 0.8333, 0.1814], ["N", 0.5, 0.0, 0.1814], ["N", 0.6667, 0.3333, 0.1814], ["N", 0.8333, 0.6667, 0.1814], ["N", 0.8333, 0.1667, 0.1814], ["Ga", 0.0, 0.5, 0.2235], ["Ga", 0.1667, 0.8333, 0.2235], ["Ga", 0.0, 0.0, 0.2235], ["Ga", 0.1667, 0.3333, 0.2235], ["Ga", 0.3333, 0.6667, 0.2235], ["Ga", 0.3333, 0.1667, 0.2235], ["Ga", 0.5, 0.5, 0.2235], ["Ga", 0.6667, 0.8333, 0.2235], ["Ga", 0.5, 0.0, 0.2235], ["Ga", 0.6667, 0.3333, 0.2235], ["Ga", 0.8333, 0.6667, 0.2235], ["Ga", 0.8333, 0.1667, 0.2235], ["N", 0.1667, 0.6667, 0.2372], ["N", 0.3333, 1.0, 0.2372], ["N", 0.1667, 0.1667, 0.2372], ["N", 0.3333, 0.5, 0.2372], ["N", 0.5, 0.8333, 0.2372], ["N", 0.5, 0.3333, 0.2372], ["N", 0.6667, 0.6667, 0.2372], ["N", 0.8333, 1.0, 0.2372], ["N", 0.6667, 0.1667, 0.2372], ["N", 0.8333, 0.5, 0.2372], ["N", 0.0, 0.8333, 0.2372], ["N", 1.0, 0.3333, 0.2372], ["H", 0.3333, 1.0, 0.2592], ["H", 0.1667, 0.1667, 0.2592], ["H", 0.3333, 0.5, 0.2592], ["H", 0.5, 0.8333, 0.2592], ["H", 0.6667, 0.6667, 0.2592], ["H", 0.6667, 0.1667, 0.2592], ["H", 0.8333, 0.5, 0.2592], ["H", 0.0, 0.8333, 0.2592], ["H", 1.0, 0.3333, 0.2592], ["O", 0.8298, 0.6621, 0.9605], ["O", 0.3381, 0.0273, 0.8649], ["Sc", 0.8209, 0.4707, 0.9356], ["O", 0.6618, 0.8304, 0.6435], ["Sc", 0.0101, 0.8725, 0.8281], ["O", 0.9943, 0.482, 0.9584], ["O", 0.9667, 0.1675, 0.7988], ["Sc", 0.8389, 0.012, 0.6664], ["O", 0.7083, 0.0796, 0.7957], ["O", 0.4268, 0.5152, 0.7502], ["Ti", 0.4785, 0.6333, 0.8215], ["O", 0.3205, 0.8247, 0.6886], ["O", 0.4732, 0.3371, 0.8554], ["Sc", 0.8633, 0.6551, 0.8848], ["Ti", 0.809, 0.0149, 0.8225], ["Sc", 0.9877, 0.8589, 0.7084], ["O", 0.6547, 0.3486, 0.9611], ["O", 0.1567, 0.9755, 0.9122], ["O", 0.822, 0.5068, 0.8538], ["Sc", 0.6484, 0.4218, 0.8294], ["O", 0.9932, 0.0181, 0.641], ["Sc", 0.1668, 0.6541, 0.9356], ["O", 0.702, 0.5246, 0.9113], ["O", 0.6292, 0.223, 0.8502], ["O", 0.3459, 0.1812, 0.9612], ["O", 0.8179, 0.8334, 0.6868], ["O", 0.8137, 0.3269, 0.6934], ["Sc", 0.8297, 0.9646, 0.7496], ["O", 0.8563, 0.3404, 0.9074], ["O", 0.8469, 0.1653, 0.7383], ["O", 0.3351, 0.6737, 0.6442], ["O", 0.044, 0.0331, 0.7408], ["O", 0.507, 0.4941, 0.9595], ["O", 0.1906, 0.3466, 0.641], ["Sc", 0.2477, 0.4645, 0.7745], ["O", 0.1658, 0.0546, 0.8162], ["O", 0.9991, 0.5428, 0.6441], ["O", 0.8353, 0.1675, 0.9604], ["O", 0.9944, 0.1454, 0.9124], ["O", 0.5066, 0.2906, 0.7973], ["Sc", 0.1618, 0.169, 0.6614], ["O", 0.8268, 0.7775, 0.7402], ["Sc", 0.1999, 0.4535, 0.8669], ["Sc", 0.5323, 0.8762, 0.7852], ["O", 0.0117, 0.1651, 0.6894], ["O", 0.3478, 0.3243, 0.9178], ["O", 0.1605, 0.3162, 0.9589], ["Sc", 0.6043, 0.6552, 0.7297], ["O", 0.5158, 0.6737, 0.69], ["Sc", 0.1647, 0.152, 0.9337], ["O", 0.1755, 0.0265, 0.6923], ["Sc", 0.3234, 0.9982, 0.6703], ["O", 0.1364, 0.3512, 0.7371], ["Sc", 0.4969, 0.8368, 0.6704], ["Sc", 0.8831, 0.2713, 0.7783], ["O", 0.1746, 0.4801, 0.9106], ["Sc", 0.6722, 0.9967, 0.9427], ["Ti", 0.2086, 0.8874, 0.8868], ["Sc", 0.6772, 0.1664, 0.7192], ["O", 0.8447, 0.8105, 0.9075], ["O", 0.3062, 0.6329, 0.9604], ["Sc", 0.0025, 0.8264, 0.9408], ["O", 0.6551, 0.5265, 0.7577], ["Sc", 0.8572, 0.9922, 0.8871], ["O", 0.1548, 0.5193, 0.6871], ["Sc", 0.6714, 0.6735, 0.9344], ["O", 0.3895, 0.6741, 0.7922], ["Sc", 0.837, 0.5135, 0.6701], ["Sc", 0.3193, 0.504, 0.6677], ["Sc", 0.2135, 0.223, 0.7257], ["Ti", 0.1535, 0.6779, 0.6714], ["Sc", 0.2961, 0.2608, 0.8308], ["O", 0.3363, 0.4469, 0.8138], ["O", 0.3399, 0.1678, 0.6448], ["O", 0.312, 0.3336, 0.6882], ["Ti", 0.4857, 0.3136, 0.9391], ["O", 0.0093, 0.6862, 0.6919], ["O", 0.6625, 0.5314, 0.691], ["O", 0.6601, 0.2338, 0.7573], ["O", 0.0341, 0.9987, 0.9617], ["Ti", 0.4884, 0.1981, 0.8736], ["O", 0.7913, 0.3595, 0.8059], ["Sc", 0.8367, 0.315, 0.865], ["O", 0.8784, 0.9187, 0.8479], ["O", 0.4945, 0.6472, 0.9139], ["Ti", 0.5876, 0.1714, 0.7921], ["O", 0.2649, 0.2666, 0.7714], ["O", 0.5143, 0.9853, 0.9604], ["O", 0.6809, 0.8329, 0.9604], ["O", 0.6236, 0.8336, 0.7509], ["O", 0.0586, 0.4613, 0.7853], ["O", 0.9951, 0.6595, 0.9143], ["O", 0.518, 0.1608, 0.6896], ["O", 0.2953, 0.7905, 0.901], ["Ti", 0.6694, 0.6713, 0.6648], ["O", 0.6593, 0.9388, 0.9001], ["Sc", 0.4934, 0.331, 0.6824], ["O", 0.6205, 0.8423, 0.8208], ["Sc", 0.3348, 0.4908, 0.9366], ["O", 0.8208, 0.1543, 0.641], ["O", 0.5281, 0.2192, 0.911], ["O", 0.4477, 0.0002, 0.7864], ["O", 0.8006, 0.6509, 0.643], ["O", 0.8782, 0.9097, 0.7908], ["Sc", 0.9897, 0.3069, 0.9333], ["Sc", 0.0047, 0.3263, 0.7061], ["Sc", 0.0855, 0.0955, 0.7828], ["O", 0.4953, 0.9967, 0.643], ["O", 0.3975, 0.6376, 0.8566], ["O", 0.1473, 0.7944, 0.961], ["O", 0.8254, 0.1192, 0.8538], ["O", 0.6326, 0.5964, 0.8157], ["O", 0.1852, 0.8339, 0.6441], ["O", 0.6666, 0.0173, 0.6885], ["Sc", 0.4702, 0.7754, 0.8902], ["O", 0.4355, 0.2851, 0.7285], ["O", 0.0591, 0.795, 0.862], ["Ti", 0.4764, 0.3776, 0.7618], ["O", 0.9446, 0.6944, 0.8033], ["Sc", 0.6674, 0.1727, 0.6591], ["Sc", 0.788, 0.6931, 0.7825], ["Sc", 0.9741, 0.5286, 0.8163], ["O", 0.5046, 0.5208, 0.6445], ["O", 0.0319, 0.447, 0.8494], ["O", 0.6737, 0.3501, 0.6446], ["O", 0.1849, 0.2774, 0.8595]]}, "definitions": "The barrier for holes is the channel's valence edge less the insulator's, and that for electrons is the insulator's conduction edge less the channel's. By our own rule, the glass's valence edge passes over one filled level for every 20 anions, which in oxides usually puts it 0.2 to 0.7 eV under the highest, and with nitrogen can put it further. Its conduction edge passes over up to as many empty levels that are spread over fewer than ten atoms.", "run_times": ["r²SCAN and HSE06 on the channel's crystal (4 atoms): 11 s on 16 vCPUs (Intel Xeon).", "melt, quench and vibrations of the glass with PET-MAD, 6 runs (104 atoms): 1,713 to 5,032 s each on 4 vCPUs (AMD EPYC).", "r²SCAN relaxation of the glass in the DFT code, 6 runs (104 atoms): 136 to 363 s each on 16 vCPUs (AMD EPYC).", "levels of the glass in the DFT code, once with HSE06 and twice with dielectric-dependent PBE0, 6 runs (104 atoms): 237 to 515 s each on 16 vCPUs (AMD EPYC, Intel Xeon).", "melt and quench of the insulator on the channel with PET-MAD, 10 runs (294 atoms): 732 to 5,197 s each on 16 vCPUs (AMD EPYC, Intel Xeon).", "r²SCAN relaxation of the stack in the DFT code, 10 runs (384 atoms): 395 to 773 s each on 16 vCPUs (AMD EPYC, Intel Xeon)."]}